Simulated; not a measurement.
{"formula": "La2CuS4", "space_group": "P2_1/c", "property": "electric field gradients and quadrupole couplings", "method": {"name": "r²SCAN", "program": "dft", "known_error": "In our tests on 74 crystals, 83 quadrupole couplings of various elements lay typically 10% from the measured ones, and within 25% four times in five, though small ones can be far off."}, "notes": ["The gradients are for atoms at rest. Vzz is the tensor's principal value of largest size. A coupling is the size of eQVzz/h, for the isotope's tabulated quadrupole moment Q (Stone, IAEA, INDC(NDS)-0833, 2021). A site's number counts its element's sites in the structure's order.", "The remaining notes are on the crystal's structure and ground state.", "r²SCAN puts Cu's and Ag's filled d levels too high, so such a compound's gap is typically 0.6 to 1.1 eV too narrow, and can close."], "caution": "The crystal's structure or ground state is in some doubt; see the notes after the results.", "structure": {"cell": {"a": 7.76, "b": 7.584, "c": 10.919, "beta": 104.66}, "sites": [["La", "4e", 0.0295, 0.1251, 0.3249], ["La", "4e", 0.4404, 0.2021, 0.139], ["Cu", "4e", 0.1776, 0.6163, 0.4959], ["S", "4e", 0.0539, 0.2123, 0.5867], ["S", "4e", 0.2527, 0.605, 0.707], ["S", "4e", 0.2903, 0.0675, 0.875], ["S", "4e", 0.3897, 0.5548, 0.0259]], "relaxed_in": "r²SCAN", "starting_structure": "a measured one from the Crystallography Open Database"}, "values": {"sites": {"La1": {"Vzz_1e21_V_per_m2": 11.1, "asymmetry": 0.34, "isotope": "139La", "quadrupole_coupling_size_MHz": 55.3, "highest_NQR_line_MHz": 11.7}, "La2": {"Vzz_1e21_V_per_m2": 11.2, "asymmetry": 0.65, "isotope": "139La", "quadrupole_coupling_size_MHz": 55.8, "highest_NQR_line_MHz": 11.4}, "Cu": {"Vzz_1e21_V_per_m2": 7.85, "asymmetry": 0.17, "Vzz_axis": "at 90° to its shortest bond (to S)", "isotope": "63Cu", "quadrupole_coupling_size_MHz": 41.8, "highest_NQR_line_MHz": 21.0}, "S1": {"Vzz_1e21_V_per_m2": 3.05, "asymmetry": 0.27, "isotope": "33S", "quadrupole_coupling_size_MHz": 5.12, "highest_NQR_line_MHz": 2.59}, "S2": {"Vzz_1e21_V_per_m2": 2.46, "asymmetry": 0.43, "isotope": "33S", "quadrupole_coupling_size_MHz": 4.12, "highest_NQR_line_MHz": 2.12}, "S3": {"Vzz_1e21_V_per_m2": 3.96, "asymmetry": 0.24, "isotope": "33S", "quadrupole_coupling_size_MHz": 6.65, "highest_NQR_line_MHz": 3.36}, "S4": {"Vzz_1e21_V_per_m2": 24.5, "asymmetry": 0.19, "isotope": "33S", "quadrupole_coupling_size_MHz": 41.0, "highest_NQR_line_MHz": 20.6}}}, "ground_state": {"method": "r²SCAN", "program": "dft", "energy_above_hull_meV_per_atom": 1, "magnetic_order": "none"}, "notes_on_the_results": {"notes": ["By Löwdin's projections, Cu's d orbitals hold 9.75 electrons, and dxy + dx²−y² − (dxz + dyz)/2 − dz² is −0.09, with z along the axis of Vzz. These counts move charge from anions to cations, so they compare only between sites with like neighbours, and to about 0.03 electron. A positive imbalance makes Vzz more positive, but uneven p orbitals, which aren't counted, often outweigh it.", "The remaining notes are on the crystal's structure and ground state.", "Learned potentials relaxed some other structures of this formula and put them higher, and DFT didn't calculate them, so one may still be lower."]}, "run_times": {"this_property": ["r²SCAN single point with electric field gradients (28 atoms, 72 k-points): 16 s on 16 vCPUs (AMD EPYC).", "r²SCAN single point (28 atoms, 72 k-points): 32 s on 16 vCPUs (AMD EPYC).", "Together these used 13 vCPU-minutes."]}}